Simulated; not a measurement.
{"material": "amorphous Sb₂₈Si₂₀Te₃₀Se₂₂", "nominal_atomic_percent": {"Sb": 28.0, "Se": 22.0, "Si": 20.0, "Te": 30.0}, "how_its_cells_were_made": "A learned potential (a NEP) cooled 6 melts of about 100 atoms (starting temperature 1200 K) at 0.7 K/ps, under 0.3 GPa, and another, PET-MAD, annealed them. VASP, in r²SCAN+rVV10 without spin, then relaxed each glass's atoms and volume at 0 K. The melts were cooled under a load, which was chosen to bring six trial glasses near their measured densities. So fast a quench leaves more disorder than a real glass has, and the composition may really crystallise or unmix.", "cell": "Number 5 of 6. One cell's values scatter about the glass's.", "atoms_in_the_cell": {"Sb": 28, "Se": 22, "Si": 20, "Te": 30}, "structure": {"method": "A learned potential's quench, last relaxed in r²SCAN+rVV10 by our DFT code.", "cubic_cell_side_angstrom": 15.045, "positions_angstrom": {"Sb": [[7.21, 9.42, 11.7], [6.42, 10.33, 2.68], [1.63, 5.93, 10.61], [9.63, 9.9, 0.35], [10.05, 13.16, 8.81], [1.7, 11.38, 13.32], [1.67, 1.37, 2.32], [10.27, 3.5, 0.1], [4.97, 9.53, 0.22], [10.43, 0.1, 12.9], [13.52, 11.19, 6.81], [4.23, 0.9, 12.75], [4.92, 1.0, 0.56], [13.96, 5.2, 14.51], [1.85, 4.2, 8.34], [12.92, 6.51, 1.9], [0.94, 5.33, 5.82], [11.48, 0.3, 10.21], [3.3, 9.0, 11.25], [13.87, 2.02, 2.13], [6.29, 9.31, 7.39], [7.68, 2.84, 3.1], [12.15, 10.31, 9.13], [5.84, 3.69, 1.05], [10.72, 5.8, 10.69], [12.31, 8.63, 14.98], [6.19, 7.52, 3.2], [7.83, 1.21, 12.36]], "Se": [[13.9, 11.09, 2.96], [10.7, 9.05, 3.73], [1.44, 11.72, 9.74], [5.19, 1.15, 8.42], [11.45, 1.71, 6.47], [13.37, 0.94, 14.84], [3.99, 7.54, 4.53], [14.34, 3.35, 5.32], [1.52, 13.89, 3.27], [0.22, 7.34, 13.69], [11.06, 5.24, 6.09], [10.9, 12.41, 1.87], [11.39, 12.17, 5.57], [9.78, 2.24, 9.79], [13.48, 3.98, 8.84], [2.39, 9.31, 7.09], [5.13, 11.43, 8.52], [2.89, 13.5, 6.78], [2.56, 1.9, 5.76], [1.68, 0.57, 9.31], [1.66, 0.97, 13.08], [0.2, 4.04, 11.7]], "Si": [[4.72, 2.3, 5.0], [5.56, 2.98, 7.07], [3.15, 0.6, 7.56], [9.47, 9.21, 5.7], [3.18, 10.38, 8.97], [12.83, 6.18, 9.21], [7.3, 0.37, 14.78], [14.29, 13.94, 0.22], [1.43, 14.25, 1.04], [12.58, 3.68, 6.73], [1.83, 3.24, 13.08], [1.55, 7.71, 0.47], [9.09, 12.92, 12.7], [12.16, 6.96, 7.13], [4.26, 9.45, 5.72], [11.7, 11.1, 3.6], [9.42, 1.85, 7.58], [10.78, 8.75, 7.66], [13.13, 13.12, 2.12], [1.28, 13.56, 8.37]], "Te": [[1.47, 4.11, 0.4], [10.45, 10.79, 12.85], [7.42, 12.87, 14.62], [7.87, 11.14, 5.94], [0.5, 7.21, 2.68], [14.24, 7.58, 5.88], [9.17, 1.02, 1.43], [12.85, 15.01, 3.75], [11.05, 6.54, 13.47], [13.96, 13.83, 7.66], [7.49, 8.15, 14.35], [7.94, 3.82, 7.0], [9.11, 7.55, 9.21], [4.3, 4.21, 3.42], [8.01, 7.15, 5.42], [6.05, 0.45, 4.01], [8.51, 14.69, 6.95], [5.52, 7.39, 10.67], [1.87, 10.21, 0.83], [3.33, 13.27, 14.72], [7.81, 12.92, 10.53], [14.16, 12.53, 13.21], [8.03, 3.79, 13.45], [4.97, 11.11, 12.15], [4.45, 5.14, 7.77], [14.55, 7.77, 10.09], [3.92, 6.86, 0.28], [4.1, 3.73, 12.15], [9.46, 5.22, 2.05], [4.27, 11.41, 4.12]]}}, "density": {"method": "The volume that VASP's r²SCAN+rVV10 gave after the learned potential's quench.", "known_error": "It was about 4% under the measured density in 32 chalcogenide glasses and films.", "g_per_cm3": 4.65}, "thermal_conductivity": {"method": "Calculated by the harmonic theory of Allen and Feldman, in r²SCAN+rVV10 without spin, by our plane-wave PAW DFT code. That relaxed the cell's atoms again at its volume, to 0.003 eV/Å, and found its force constants by perturbation theory, at 300 eV and Γ. They were interpolated to 4×4×4 wavevectors, with the long-ranged forces of the Born charges. A mode's diffusivity sums its couplings to the others by the heat flux, and we gave that sum's delta function a Gaussian's standard deviation of 0.36 meV, which is four spacings of the lower half of the modes. The modes have Bose–Einstein statistics, and the structure is frozen at every temperature. Anharmonicity, the long free paths of sound waves, any electrons' heat and a film's interfaces are left out.", "known_error": "It usually reads low, and it failed its check on changes. For about 35 chalcogenide glasses and films at room temperature, it gave a median of about 0.75 of the measured value, and 0.6 to 1.15 for eight in ten. Most bulk selenides read about 0.7, as did Ge₂Sb₂Te₅, the best-measured film, while one laboratory's films and two Te-rich glasses mostly read high. It followed the changes among bulk Ge–Ga–Se glasses, but among like tellurides it did worse than assuming none. Other temperatures are unchecked, and many such glasses soften or crystallise below 600 K.", "at_300_k_w_per_m_k": 0.108, "along_x_y_and_z_at_300_k_w_per_m_k": [0.114, 0.0999, 0.109], "by_temperature_w_per_m_k": {"100 K": 0.1, "150 K": 0.104, "200 K": 0.106, "250 K": 0.107, "300 K": 0.108, "400 K": 0.108, "500 K": 0.109, "600 K": 0.109}}, "dielectric_response": {"method": "Perturbation theory in r²SCAN+rVV10 by our DFT code, on one shifted k-point, with the ions' part from the harmonic modes at Γ. One soft mode can dominate that part in a cell.", "known_error": "These weren't checked against measurements, and defect levels in a quenched cell's gap can inflate them. In 99 chalcogenide cells the electronic constant was a median 6% above that of a method in VASP, and the static one 9%. In this cell, the program warned that the k-points may be too few for this response.", "electronic_dielectric_constant": 10.3, "static_dielectric_constant": 16.2, "mean_born_charges_e": {"Sb": 1.31, "Se": -1.64, "Si": 1.9, "Te": -1.29}}, "run_times": ["r²SCAN+rVV10 relaxation, perturbation theory with a field and Allen–Feldman sums in our DFT code (100 atoms): 2,644 s on 16 vCPUs (AMD EPYC)."]}